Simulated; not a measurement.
{"series": "Ions by the loss of H from MH2(OH), in the gas", "what_changes": "the central atom, M", "about": "These values are gathered from the members' own records, and the series may have further members that aren't given here. A pair of members is compared in the methods that have both. The methods disagree on it if two put it in opposite orders, each by more than any stated margin, and it's otherwise too close to tell if one is within that margin. Signs are counted likewise. A percentage is null where the mean size is within the margin. Agreement between methods doesn't show that they're right.", "quantities": [{"quantity": "the threshold at 0 K of dissociative attachment, with the electron on what is lost, in eV", "methods_and_checks": ["A threshold is the least energy that an electron has to bring for the parts at rest, with no barrier or resonance calculated, and a negative one means that the step gives out energy. Single points in PySCF, in a triple-zeta basis with diffuse functions (quadruple zeta for CCSD(T)), on ωB97X-D3(BJ) structures, with a shared spin–orbit shift and, unless the value is vertical, zero-point energy. A member may never have been made. Each ion has the lowest form that any start reached. Other isomers weren't searched for, and may lie lower. Thresholds of attachment aren't checked against measurements."], "members": [{"member": "e⁻ + ScH2(OH) → ScH(OH) + H⁻", "ωB97M-V": 2.33, "PBE0-D3(BJ)": 2.33, "r²SCAN-D4": 2.28, "B2GP-PLYP-D3(BJ)": 2.51, "CCSD(T)": 2.46}, {"member": "e⁻ + YH2(OH) → YH(OH) + H⁻", "ωB97M-V": 2.33, "PBE0-D3(BJ)": 2.26, "r²SCAN-D4": 2.2, "B2GP-PLYP-D3(BJ)": 2.4, "CCSD(T)": 2.31}, {"member": "e⁻ + LaH2(OH) → LaH(OH) + H⁻", "ωB97M-V": 2.2, "PBE0-D3(BJ)": 2.14, "r²SCAN-D4": 2.07, "B2GP-PLYP-D3(BJ)": 2.23, "CCSD(T)": 2.13}, {"member": "e⁻ + BH2(OH) → BH(OH) + H⁻", "ωB97M-V": 3.69, "PBE0-D3(BJ)": 3.66, "r²SCAN-D4": 3.53, "B2GP-PLYP-D3(BJ)": 3.84, "CCSD(T)": 3.7}, {"member": "e⁻ + AlH2(OH) → AlH(OH) + H⁻", "ωB97M-V": 2.88, "PBE0-D3(BJ)": 2.78, "r²SCAN-D4": 2.72, "B2GP-PLYP-D3(BJ)": 3.0, "CCSD(T)": 2.88}, {"member": "e⁻ + GaH2(OH) → GaH(OH) + H⁻", "ωB97M-V": 2.57, "PBE0-D3(BJ)": 2.62, "r²SCAN-D4": 2.54, "B2GP-PLYP-D3(BJ)": 2.77, "CCSD(T)": 2.67}, {"member": "e⁻ + InH2(OH) → InH(OH) + H⁻", "ωB97M-V": 2.21, "PBE0-D3(BJ)": 2.22, "r²SCAN-D4": 2.12, "B2GP-PLYP-D3(BJ)": 2.33, "CCSD(T)": 2.23}, {"member": "e⁻ + SiH2(OH) → SiH(OH) + H⁻", "ωB97M-V": 1.46, "PBE0-D3(BJ)": 1.86, "r²SCAN-D4": 1.93, "B2GP-PLYP-D3(BJ)": 1.86, "CCSD(T)": 1.62}, {"member": "e⁻ + GeH2(OH) → GeH(OH) + H⁻", "ωB97M-V": 0.97, "PBE0-D3(BJ)": 1.23, "r²SCAN-D4": 1.25, "B2GP-PLYP-D3(BJ)": 1.24, "CCSD(T)": 1.06}, {"member": "e⁻ + SnH2(OH) → SnH(OH) + H⁻", "ωB97M-V": 0.74, "PBE0-D3(BJ)": 0.92, "r²SCAN-D4": 0.93, "B2GP-PLYP-D3(BJ)": 0.88, "CCSD(T)": 0.75}, {"member": "e⁻ + PH2(OH) → PH(OH) + H⁻", "ωB97M-V": 2.49, "PBE0-D3(BJ)": 2.52, "r²SCAN-D4": 2.42, "B2GP-PLYP-D3(BJ)": 2.64, "CCSD(T)": 2.53}, {"member": "e⁻ + AsH2(OH) → AsH(OH) + H⁻", "ωB97M-V": 2.14, "PBE0-D3(BJ)": 2.24, "r²SCAN-D4": 2.15, "B2GP-PLYP-D3(BJ)": 2.33, "CCSD(T)": 2.21}], "agreement": {"margin": 0.05, "all methods": {"on_each_member's_sign": {"agree": 12, "disagree": 0}, "on_each_pair's_order": {"agree": 60, "disagree": 1, "too_close_to_tell": 5}}, "PBE0-D3(BJ) against ωB97M-V": {"on_each_member's_sign": {"agree": 12, "disagree": 0}, "on_each_pair's_order": {"agree": 60, "disagree": 1, "too_close_to_tell": 5}, "mean_difference": 0.0642, "mean_absolute_difference_as_percent_of_the_mean_size": 5.0, "mean_absolute_difference_in_changes_between_members_as_percent_of_their_mean_size": 18.4}, "r²SCAN-D4 against ωB97M-V": {"on_each_member's_sign": {"agree": 12, "disagree": 0}, "on_each_pair's_order": {"agree": 61, "disagree": 1, "too_close_to_tell": 4}, "mean_difference": 0.0108, "mean_absolute_difference_as_percent_of_the_mean_size": 6.8, "mean_absolute_difference_in_changes_between_members_as_percent_of_their_mean_size": 23.5}, "B2GP-PLYP-D3(BJ) against ωB97M-V": {"on_each_member's_sign": {"agree": 12, "disagree": 0}, "on_each_pair's_order": {"agree": 62, "disagree": 1, "too_close_to_tell": 3}, "mean_difference": 0.168, "mean_absolute_difference_as_percent_of_the_mean_size": 7.8, "mean_absolute_difference_in_changes_between_members_as_percent_of_their_mean_size": 11.6}, "CCSD(T) against ωB97M-V": {"on_each_member's_sign": {"agree": 12, "disagree": 0}, "on_each_pair's_order": {"agree": 62, "disagree": 1, "too_close_to_tell": 3}, "mean_difference": 0.045, "mean_absolute_difference_as_percent_of_the_mean_size": 2.8, "mean_absolute_difference_in_changes_between_members_as_percent_of_their_mean_size": 8.7}}}, {"quantity": "the threshold at 0 K of dissociative ionisation, in eV", "methods_and_checks": ["A threshold is the least energy that an electron has to bring for the parts at rest, with no barrier or resonance calculated, and a negative one means that the step gives out energy. Single points in PySCF, in a triple-zeta basis with diffuse functions (quadruple zeta for CCSD(T)), on ωB97X-D3(BJ) structures, with a shared spin–orbit shift and, unless the value is vertical, zero-point energy. A member may never have been made. Each ion has the lowest form that any start reached. Other isomers weren't searched for, and may lie lower. The check that follows covers only the members that are marked as within it. On 16 measured thresholds of dissociative ionisation (of halomethanes, three hydrides and three carbonyls), ωB97M-V is off by a mean of 0.25 eV (2.1%), which passes the limit of 3% that was set beforehand, as do its trends."], "members": [{"member": "e⁻ + ScH2(OH) → ScH(OH)⁺ + H + 2 e⁻", "ωB97M-V": 9.36, "PBE0-D3(BJ)": 9.21, "r²SCAN-D4": 9.21, "B2GP-PLYP-D3(BJ)": 9.34, "CCSD(T)": 9.48}, {"member": "e⁻ + YH2(OH) → YH(OH)⁺ + H + 2 e⁻", "ωB97M-V": 8.9, "PBE0-D3(BJ)": 8.72, "r²SCAN-D4": 8.74, "B2GP-PLYP-D3(BJ)": 8.8, "CCSD(T)": 8.93}, {"member": "e⁻ + LaH2(OH) → LaH(OH)⁺ + H + 2 e⁻", "ωB97M-V": 8.13, "PBE0-D3(BJ)": 8.01, "r²SCAN-D4": 8.04, "B2GP-PLYP-D3(BJ)": 8.02, "CCSD(T)": 8.09}, {"member": "e⁻ + BH2(OH) → BH(OH)⁺ + H + 2 e⁻", "ωB97M-V": 11.28, "PBE0-D3(BJ)": 11.33, "r²SCAN-D4": 11.36, "B2GP-PLYP-D3(BJ)": 11.27, "CCSD(T)": 11.38}, {"member": "e⁻ + AlH2(OH) → AlH(OH)⁺ + H + 2 e⁻", "ωB97M-V": 10.58, "PBE0-D3(BJ)": 10.57, "r²SCAN-D4": 10.64, "B2GP-PLYP-D3(BJ)": 10.54, "CCSD(T)": 10.65}, {"member": "e⁻ + GaH2(OH) → GaH(OH)⁺ + H + 2 e⁻", "ωB97M-V": 10.58, "PBE0-D3(BJ)": 10.51, "r²SCAN-D4": 10.64, "B2GP-PLYP-D3(BJ)": 10.51, "CCSD(T)": 10.66}, {"member": "e⁻ + InH2(OH) → InH(OH)⁺ + H + 2 e⁻", "ωB97M-V": 10.05, "PBE0-D3(BJ)": 9.92, "r²SCAN-D4": 10.02, "B2GP-PLYP-D3(BJ)": 9.94, "CCSD(T)": 10.06}, {"member": "e⁻ + SiH2(OH) → SiH(OH)⁺ + H + 2 e⁻", "ωB97M-V": 10.93, "PBE0-D3(BJ)": 11.03, "r²SCAN-D4": 11.08, "B2GP-PLYP-D3(BJ)": 10.96, "CCSD(T)": 11.11}, {"member": "e⁻ + GeH2(OH) → GeH(OH)⁺ + H + 2 e⁻", "ωB97M-V": 10.74, "PBE0-D3(BJ)": 10.75, "r²SCAN-D4": 10.83, "B2GP-PLYP-D3(BJ)": 10.72, "CCSD(T)": 10.88}, {"member": "e⁻ + PH2(OH) → PH(OH)⁺ + H + 2 e⁻", "ωB97M-V": 11.45, "PBE0-D3(BJ)": 11.57, "r²SCAN-D4": 11.64, "B2GP-PLYP-D3(BJ)": 11.46, "CCSD(T)": 11.54}, {"member": "e⁻ + AsH2(OH) → AsH(OH)⁺ + H + 2 e⁻", "ωB97M-V": 11.16, "PBE0-D3(BJ)": 11.22, "r²SCAN-D4": 11.29, "B2GP-PLYP-D3(BJ)": 11.11, "CCSD(T)": 11.21}], "agreement": {"margin": 0.05, "all methods": {"on_each_member's_sign": {"agree": 11, "disagree": 0}, "on_each_pair's_order": {"agree": 54, "disagree": 0, "too_close_to_tell": 1}}, "PBE0-D3(BJ) against ωB97M-V": {"on_each_member's_sign": {"agree": 11, "disagree": 0}, "on_each_pair's_order": {"agree": 54, "disagree": 0, "too_close_to_tell": 1}, "mean_difference": -0.0291, "mean_absolute_difference_as_percent_of_the_mean_size": 0.9, "mean_absolute_difference_in_changes_between_members_as_percent_of_their_mean_size": 10.4}, "r²SCAN-D4 against ωB97M-V": {"on_each_member's_sign": {"agree": 11, "disagree": 0}, "on_each_pair's_order": {"agree": 54, "disagree": 0, "too_close_to_tell": 1}, "mean_difference": 0.03, "mean_absolute_difference_as_percent_of_the_mean_size": 1.1, "mean_absolute_difference_in_changes_between_members_as_percent_of_their_mean_size": 11.6}, "B2GP-PLYP-D3(BJ) against ωB97M-V": {"on_each_member's_sign": {"agree": 11, "disagree": 0}, "on_each_pair's_order": {"agree": 54, "disagree": 0, "too_close_to_tell": 1}, "mean_difference": -0.0445, "mean_absolute_difference_as_percent_of_the_mean_size": 0.5, "mean_absolute_difference_in_changes_between_members_as_percent_of_their_mean_size": 4.7}, "CCSD(T) against ωB97M-V": {"on_each_member's_sign": {"agree": 11, "disagree": 0}, "on_each_pair's_order": {"agree": 54, "disagree": 0, "too_close_to_tell": 1}, "mean_difference": 0.0755, "mean_absolute_difference_as_percent_of_the_mean_size": 0.8, "mean_absolute_difference_in_changes_between_members_as_percent_of_their_mean_size": 6.0}}}, {"quantity": "the threshold at 0 K of dissociative attachment, with the electron on what remains, in eV", "methods_and_checks": ["A threshold is the least energy that an electron has to bring for the parts at rest, with no barrier or resonance calculated, and a negative one means that the step gives out energy. Single points in PySCF, in a triple-zeta basis with diffuse functions (quadruple zeta for CCSD(T)), on ωB97X-D3(BJ) structures, with a shared spin–orbit shift and, unless the value is vertical, zero-point energy. A member may never have been made. Each ion has the lowest form that any start reached. Other isomers weren't searched for, and may lie lower. Thresholds of attachment aren't checked against measurements."], "members": [{"member": "e⁻ + ScH2(OH) → ScH(OH)⁻ + H", "note": "In the reference determinant of CCSD(T), ScH(OH)⁻ is a mixture of spins (⟨S²⟩ is 0.56, against 0.00 for a pure singlet), which makes CCSD(T) less sure.", "ωB97M-V": 2.49, "PBE0-D3(BJ)": 2.27, "r²SCAN-D4": 2.28, "B2GP-PLYP-D3(BJ)": 2.39, "CCSD(T)": 2.39}, {"member": "e⁻ + YH2(OH) → YH(OH)⁻ + H", "ωB97M-V": 2.32, "PBE0-D3(BJ)": 2.13, "r²SCAN-D4": 2.25, "B2GP-PLYP-D3(BJ)": 2.14, "CCSD(T)": 2.05}, {"member": "e⁻ + LaH2(OH) → LaH(OH)⁻ + H", "ωB97M-V": 2.31, "PBE0-D3(BJ)": 2.14, "r²SCAN-D4": 2.27, "B2GP-PLYP-D3(BJ)": 2.08, "CCSD(T)": 1.98}, {"member": "e⁻ + BH2(OH) → BH(OH)⁻ + H", "ωB97M-V": 4.33, "PBE0-D3(BJ)": 4.3, "r²SCAN-D4": 4.31, "B2GP-PLYP-D3(BJ)": 4.4, "CCSD(T)": 4.3}, {"member": "e⁻ + AlH2(OH) → AlH(OH)⁻ + H", "ωB97M-V": 2.51, "PBE0-D3(BJ)": 2.39, "r²SCAN-D4": 2.51, "B2GP-PLYP-D3(BJ)": 2.56, "CCSD(T)": 2.49}, {"member": "e⁻ + GaH2(OH) → GaH(OH)⁻ + H", "ωB97M-V": 1.9, "PBE0-D3(BJ)": 1.87, "r²SCAN-D4": 1.92, "B2GP-PLYP-D3(BJ)": 1.95, "CCSD(T)": 1.95}, {"member": "e⁻ + InH2(OH) → InH(OH)⁻ + H", "ωB97M-V": 1.24, "PBE0-D3(BJ)": 1.16, "r²SCAN-D4": 1.18, "B2GP-PLYP-D3(BJ)": 1.14, "CCSD(T)": 1.18}, {"member": "e⁻ + SiH2(OH) → SiH(OH)⁻ + H", "ωB97M-V": 2.0, "PBE0-D3(BJ)": 1.98, "r²SCAN-D4": 2.05, "B2GP-PLYP-D3(BJ)": 2.09, "CCSD(T)": 2.04}, {"member": "e⁻ + GeH2(OH) → GeH(OH)⁻ + H", "ωB97M-V": 1.21, "PBE0-D3(BJ)": 1.18, "r²SCAN-D4": 1.21, "B2GP-PLYP-D3(BJ)": 1.23, "CCSD(T)": 1.24}, {"member": "e⁻ + PH2(OH) → PH(OH)⁻ + H", "ωB97M-V": 2.52, "PBE0-D3(BJ)": 2.48, "r²SCAN-D4": 2.51, "B2GP-PLYP-D3(BJ)": 2.53, "CCSD(T)": 2.51}, {"member": "e⁻ + AsH2(OH) → AsH(OH)⁻ + H", "ωB97M-V": 1.97, "PBE0-D3(BJ)": 1.95, "r²SCAN-D4": 1.98, "B2GP-PLYP-D3(BJ)": 1.97, "CCSD(T)": 1.97}], "agreement": {"margin": 0.05, "all methods": {"on_each_member's_sign": {"agree": 11, "disagree": 0}, "on_each_pair's_order": {"agree": 42, "disagree": 1, "too_close_to_tell": 12}}, "PBE0-D3(BJ) against ωB97M-V": {"on_each_member's_sign": {"agree": 11, "disagree": 0}, "on_each_pair's_order": {"agree": 49, "disagree": 0, "too_close_to_tell": 6}, "mean_difference": -0.0864, "mean_absolute_difference_as_percent_of_the_mean_size": 3.8, "mean_absolute_difference_in_changes_between_members_as_percent_of_their_mean_size": 9.7}, "r²SCAN-D4 against ωB97M-V": {"on_each_member's_sign": {"agree": 11, "disagree": 0}, "on_each_pair's_order": {"agree": 47, "disagree": 0, "too_close_to_tell": 8}, "mean_difference": -0.03, "mean_absolute_difference_as_percent_of_the_mean_size": 2.0, "mean_absolute_difference_in_changes_between_members_as_percent_of_their_mean_size": 8.2}, "B2GP-PLYP-D3(BJ) against ωB97M-V": {"on_each_member's_sign": {"agree": 11, "disagree": 0}, "on_each_pair's_order": {"agree": 46, "disagree": 0, "too_close_to_tell": 9}, "mean_difference": -0.0291, "mean_absolute_difference_as_percent_of_the_mean_size": 3.6, "mean_absolute_difference_in_changes_between_members_as_percent_of_their_mean_size": 14.1}, "CCSD(T) against ωB97M-V": {"on_each_member's_sign": {"agree": 11, "disagree": 0}, "on_each_pair's_order": {"agree": 44, "disagree": 1, "too_close_to_tell": 10}, "mean_difference": -0.0636, "mean_absolute_difference_as_percent_of_the_mean_size": 3.8, "mean_absolute_difference_in_changes_between_members_as_percent_of_their_mean_size": 15.3}}}]}